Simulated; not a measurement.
{"formula": "CsPrMo2O8", "space_group": "Pccm", "property": "band gap under pressure", "method": {"name": "r²SCAN, from cells of slightly less and more volume with the shape and atoms relaxed, at 0 K", "program": "our DFT code", "known_error": "In our tests of r²SCAN on nine mostly stiff crystals without moments, the gap's dE/d ln V was on average 1.0 eV from the measured one and its dE/dP 7 meV per GPa, though a soft crystal's error per GPa can be many times that; none of those tests used our PAW files with 4f in the core."}, "notes": ["With 4f held in the core, the band edges are those of the other electrons, and the real crystal may have a 4f level between them.", "The remaining notes are on the crystal's structure and ground state.", "Pr is calculated as trivalent, with its 4f electrons held in the core, so their moment and levels are left out. Its PAW file is pslibrary's, regenerated with an added f projector that was set by agreement with VASP.", "Pr's filled 4f level can really lie above the anions' bands, and narrow the gap greatly.", "The gap in r²SCAN is usually too narrow, unless a real 4f level lies inside it."], "caution": "Some of these results are doubtful; see the notes after them.", "structure": {"cell": {"a": 5.139, "b": 9.659, "c": 8.322}, "sites": [["Cs", "2e", 0, 0, 0.25], ["Pr", "2g", 0, 0.5, 0.25], ["Mo", "4q", 0.4814, 0.2991, 0], ["O", "4q", 0.2581, 0.5711, 0], ["O", "4q", 0.376, 0.862, 0], ["O", "8r", 0.27, 0.3075, 0.1687]], "relaxed_in": "r²SCAN", "starting_structure": "a measured one from the Crystallography Open Database"}, "values": {"gap_slope_with_pressure_meV_per_GPa": -29.1, "gap_slope_with_log_volume_eV": 1.03, "least_direct_gap_slope_with_log_volume_eV": 1.03, "hydrostatic_bulk_modulus_GPa": 35.6}, "ground_state": {"method": "r²SCAN", "program": "our DFT code", "energy_above_hull_meV_per_atom": 0, "band_gap_eV": 4.05, "magnetic_order_without_4f_moments": "none"}, "notes_on_the_results": {"notes": ["With 2% less and more volume (steps of 0.02 in ln V), and the shape and atoms relaxed, the pressure changes by +0.77 and −0.66 GPa, which is a bulk modulus of 35.6 GPa. Each 1% of volume changes a by 0.08%, b by 0.55% and c by 0.37%.", "The r²SCAN gap changes by −20 meV when squeezed and by +22 meV when stretched, so dE/d ln V is 1.03 eV and dE/dP is −29.1 meV per GPa.", "The gap stays direct, so the least direct gap has nearly the same slope.", "In this method a strain lowers the structure's energy, so it is mechanically unstable, and these results are for it with its symmetry kept."]}, "run_times": {"this_property": ["Our DFT code, r²SCAN relaxation in a fixed cell, 6 runs (24 atoms, 108 k-points): from 18 s (4 steps) to 28 s (5 steps) on 16 vCPUs (AMD EPYC), summing to 2.4 min.", "Our DFT code, r²SCAN single point with band energies, 3 runs (24 atoms, 24 k-points, bands at 53 k-points): 11 to 16 s each on 16 vCPUs (AMD EPYC), summing to 40 s.", "Together these used 50 vCPU-minutes."]}}